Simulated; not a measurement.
{"formula": "TlNi2S2", "space_group": "I4/mmm", "property": "Bader charges", "method": {"name": "r²SCAN, with Bader's analysis of the density", "program": "our DFT code", "known_error": "In our tests on over 100 crystals, our DFT code's and VASP's mean charges of an element differed by 0.01 e in the median, and by about 0.3 e at most, in perchlorates, where our DFT code's match a calculation with all the electrons."}, "notes": ["A Bader charge is not an oxidation state: in a salt it's usually smaller, and in an alloy it also counts how the atoms share the space.", "Our own script averages the atoms' charges, and gives any maximum of the density on a bond between two like atoms of a non-metal or metalloid to those atoms.", "Electrons between the atoms, as in an electride, count as an atom's unless the density has a maximum there.", "The values leave out spin–orbit coupling.", "The remaining notes are on the crystal's structure and ground state.", "r²SCAN can give a metal moments that are too large, or that the real one lacks, and can choose the wrong order."], "caution": "The crystal's structure or ground state is in some doubt; see the notes after the results.", "structure": {"cell": {"a": 3.671, "c": 13.64}, "sites": [["Tl", "2a", 0, 0, 0], ["Ni", "4d", 0, 0.5, 0.25], ["S", "4e", 0, 0, 0.3484]], "relaxed_in": "r²SCAN", "starting_structure": "a measured one from the Crystallography Open Database"}, "values": {"mean_charges_e": {"Tl": 0.63, "Ni": 0.53, "S": -0.84}, "mean_basin_volumes_Å3": {"Tl": 26.7, "Ni": 11.3, "S": 21.3}}, "ground_state": {"method": "r²SCAN", "program": "our DFT code", "energy_above_hull_meV_per_atom": 55, "magnetic_order": "antiferromagnetic", "kind_of_order_is_decided_in_this_method": false}, "notes_on_the_results": {"notes": ["The remaining notes are on the crystal's structure and ground state.", "Its cell's c ends 7% longer than in the measured structure from which it began, which is beyond the usual error.", "The magnetic order is undecided, since the lowest states are too close to rank with confidence."]}, "run_times": {"this_property": ["Our DFT code, r²SCAN single point with Bader charges (10 atoms, 512 k-points, spin-polarised): 29 s on 16 vCPUs (AMD EPYC)."]}}